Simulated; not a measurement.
{"material": "amorphous H₄₀C₃₅Si₂₅ at 1.999 g/cm³", "family": "covalent amorphous films", "design": {"base": "C", "second": "Si", "second_percent": 25, "third": "H", "third_percent": 40, "fourth": null, "fourth_percent": 0, "packing": 89}, "nominal_atomic_percent": {"C": 35.0, "H": 40.0, "Si": 25.0}, "method": "One cell of this glass, which learned potentials quenched from the melt and DFT then relaxed. One cell's values scatter about the glass's. Springs hindered gas molecules from forming while it was hot, and where there is Si they also hinder any O from bonding to C or H. The density is an input. So fast a quench leaves far more dangling bonds than a real film has, and the composition may really crystallise or unmix. VASP then calculated the cells in r²SCAN+rVV10 at one k-point, without spin. A cell counts as relaxed if no force is over 0.15 eV/Å. A learned potential proposes how the ions follow a strain or a field, and directions in which it slides are pinned. That can leave one cell's modulus a fifth too high. The moduli are Voigt's averages, an upper bound. Neighbours are counted within 0.4 Å of the sum of their covalent radii but not across four-membered rings, and their means are over the atoms other than hydrogen. The mean bond length averages each kind of bond's median, and leaves out bonds to hydrogen. The formation energy is from the elements' crystals and molecules, whose runs had their own cutoff and k-meshes, with no correction. The electrons' responses are plain r²SCAN's. The spectrum is of independent electrons on a finer mesh, with the empty bands raised by HSE06's shift. The index is at 633 nm, from ε∞ in a finite field, with that spectrum's dispersion. A defect's absorption can pull a cell's index below √ε∞.", "check_against_measurements": {"summary": "Against measurements on deposited films, at their measured densities, this method's mean error, and its root-mean-square error in a change, were: Young's modulus 15% high and 31% (9 cases, and 4 with no value); index 31% high and 76% (10 cases, and 7 with no value); dielectric constant κ 4% low and 23% (13 cases, and 1 with no value). Over amorphous materials of all sorts, they were 1% high and 2% for 50 bond lengths, and 1% high and 13% for 53 coordination numbers. The index did no better than predicting no change. No formation energy or thermal conductivity was compared.", "properties": {"Young's modulus": {"bar": "missed, with an error in a change of 31%, against a bar of 22% and 143% for predicting no change", "least_change_taken_as_resolved": "37%"}, "dielectric constant κ": {"bar": "missed, with an error in a change of 23%, against a bar of 15% and 40% for predicting no change", "least_change_taken_as_resolved": "27%"}, "mean bond length": {"bar": "missed, with an error in a change of 2.7% among films, against a bar of 2% and 22% for predicting no change", "least_change_taken_as_resolved": "4%"}, "mean coordination number": {"bar": "missed, with an error in a change of 13% (15% among films), against a bar of 10% and 69% for predicting no change", "least_change_taken_as_resolved": "17%"}}, "failed": {"refractive index": "an error in a change of 76%, against a bar of 3.5% and 18% for predicting no change"}}, "atoms_in_the_cell": {"C": 49, "H": 56, "Si": 35}, "density_g_per_cm3": 1.999, "youngs_modulus_gpa": 109.76, "mean_coordination": 3.952, "mean_bond_length_angstrom": 1.875, "formation_energy_ev_per_atom": -0.054, "pressure_gpa": -1.384, "static_dielectric_constant": 6.813, "refractive_index": 2.18, "bulk_modulus_gpa": 63.272, "shear_modulus_gpa": 45.322, "electronic_dielectric_constant": 4.568, "hse06_gap_between_levels_at_gamma_ev": 1.176, "failures": [], "structure_from_the_learned_potential": {"cubic_cell_side_angstrom": 11.058, "positions_angstrom": {"C": [[6.298, 3.923, 4.651], [5.991, 4.338, 0.674], [1.775, 9.328, 9.684], [2.062, 7.373, 7.174], [0.024, 7.505, 4.153], [6.76, 4.158, 7.981], [2.356, 10.453, 6.922], [3.485, 2.222, 3.944], [1.338, 4.313, 7.554], [1.064, 3.461, 10.391], [0.834, 8.531, 1.236], [2.668, 3.391, 1.361], [8.366, 1.599, 0.021], [2.505, 5.453, 3.881], [4.431, 8.733, 8.422], [7.35, 6.591, 10.877], [0.959, 6.357, 9.849], [4.243, 2.918, 9.481], [2.401, 0.863, 7.434], [7.403, 1.451, 6.106], [9.061, 7.799, 1.998], [5.098, 9.071, 4.123], [8.382, 4.742, 2.345], [4.683, 2.899, 6.733], [1.426, 0.573, 0.511], [3.864, 5.128, 4.468], [9.817, 7.9, 9.923], [9.376, 4.525, 10.466], [6.805, 1.442, 0.121], [8.272, 6.692, 4.75], [10.222, 10.856, 9.579], [9.881, 10.787, 1.676], [0.285, 5.507, 1.708], [4.569, 0.861, 1.882], [10.696, 2.615, 2.113], [7.035, 9.884, 1.69], [7.695, 1.635, 2.903], [7.616, 9.657, 0.222], [1.258, 1.144, 8.398], [7.16, 3.366, 9.135], [1.789, 10.671, 3.319], [7.912, 8.649, 7.655], [9.93, 2.545, 8.297], [10.33, 4.562, 4.568], [5.59, 3.862, 2.089], [10.213, 6.492, 7.171], [8.529, 10.142, 4.361], [6.116, 6.756, 2.479], [4.818, 10.529, 4.473]], "H": [[9.559, 3.084, 7.421], [2.991, 6.85, 6.934], [10.128, 0.192, 6.744], [4.6, 7.792, 8.95], [2.511, 0.453, 0.57], [7.616, 6.001, 5.283], [5.727, 0.061, 4.324], [2.429, 4.277, 7.552], [3.014, 10.319, 6.07], [4.238, 5.462, 8.018], [4.269, 0.456, 0.914], [2.606, 9.289, 10.4], [9.54, 5.688, 7.507], [2.945, 6.113, 1.408], [1.872, 9.697, 3.813], [1.35, 10.321, 6.504], [4.559, 6.835, 0.101], [1.207, 0.216, 4.028], [9.369, 9.848, 4.992], [1.713, 5.132, 4.549], [2.424, 6.541, 3.856], [4.624, 10.636, 5.539], [10.765, 8.525, 4.389], [1.631, 7.663, 6.216], [9.535, 3.938, 4.994], [4.072, 5.784, 5.325], [4.195, 8.463, 4.259], [1.073, 7.471, 4.426], [0.043, 2.135, 3.018], [10.627, 9.081, 7.486], [5.018, 8.705, 7.502], [1.896, 8.283, 1.391], [2.443, 2.553, 4.053], [6.597, 0.729, 6.269], [8.005, 7.695, 5.075], [4.83, 9.536, 9.042], [7.783, 8.977, 6.629], [6.843, 9.69, 10.506], [5.094, 0.577, 8.196], [5.814, 8.639, 4.83], [7.266, 6.405, 9.799], [7.284, 5.109, 7.791], [2.026, 6.16, 10.017], [7.211, 7.836, 7.845], [9.697, 1.518, 4.685], [1.059, 4.105, 6.521], [7.643, 9.482, 8.306], [2.245, 1.474, 6.533], [0.195, 4.105, 4.918], [8.088, 1.288, 6.938], [3.332, 5.151, 10.416], [7.644, 9.668, 4.783], [9.132, 5.124, 9.581], [9.799, 6.803, 9.903], [4.521, 8.778, 1.487], [6.496, 0.682, 10.444]], "Si": [[5.701, 8.64, 2.389], [4.076, 1.651, 7.996], [9.085, 10.888, 10.92], [5.416, 5.23, 3.434], [3.564, 0.408, 3.42], [7.929, 4.914, 0.522], [8.332, 0.957, 4.531], [2.604, 8.965, 8.064], [0.107, 5.011, 10.884], [0.566, 8.102, 10.429], [6.437, 0.666, 1.78], [0.681, 10.4, 1.72], [8.708, 9.627, 2.551], [8.481, 8.0, 0.166], [2.114, 5.079, 2.075], [9.657, 8.12, 8.047], [9.221, 1.516, 1.736], [10.047, 6.333, 5.225], [4.409, 3.385, 5.001], [4.114, 2.671, 2.217], [5.776, 6.216, 0.663], [0.952, 11.022, 9.851], [10.195, 4.362, 2.675], [7.976, 6.531, 2.902], [8.818, 2.863, 9.731], [0.858, 6.126, 7.949], [2.929, 3.741, 10.576], [10.448, 0.764, 8.081], [0.678, 2.928, 8.67], [10.871, 7.324, 2.254], [6.552, 3.125, 6.308], [7.133, 3.414, 3.066], [4.864, 4.125, 8.103], [1.097, 2.395, 0.874], [5.944, 2.968, 10.429]]}}, "structure_relaxed_by_dft": {"cubic_cell_side_angstrom": 11.058, "positions_angstrom": {"C": [[6.293, 3.923, 4.643], [6.012, 4.342, 0.663], [1.792, 9.338, 9.671], [2.05, 7.383, 7.164], [0.015, 7.508, 4.154], [6.726, 4.24, 8.185], [2.329, 10.449, 6.89], [3.467, 2.221, 3.943], [1.335, 4.314, 7.563], [1.061, 3.462, 10.383], [0.842, 8.538, 1.235], [2.671, 3.39, 1.358], [8.361, 1.612, 0.028], [2.493, 5.484, 3.889], [4.442, 8.743, 8.366], [7.365, 6.599, 10.874], [0.977, 6.361, 9.848], [4.242, 2.907, 9.47], [2.398, 0.868, 7.396], [7.423, 1.409, 6.104], [9.065, 7.796, 1.988], [5.093, 9.071, 4.154], [8.396, 4.746, 2.361], [4.681, 2.915, 6.739], [1.438, 0.574, 0.501], [3.851, 5.152, 4.476], [9.832, 7.908, 9.919], [9.395, 4.531, 10.486], [6.786, 1.433, 0.121], [8.273, 6.688, 4.752], [10.23, 10.886, 9.584], [9.882, 10.787, 1.671], [0.296, 5.516, 1.708], [4.563, 0.849, 1.905], [10.698, 2.615, 2.109], [7.038, 9.882, 1.697], [7.704, 1.636, 2.91], [7.614, 9.665, 0.214], [1.248, 1.141, 8.372], [7.174, 3.414, 9.188], [1.789, 10.656, 3.322], [7.904, 8.678, 7.667], [9.912, 2.544, 8.293], [10.33, 4.555, 4.578], [5.594, 3.855, 2.093], [10.209, 6.495, 7.172], [8.511, 10.114, 4.356], [6.115, 6.749, 2.476], [4.823, 10.536, 4.514]], "H": [[9.525, 3.129, 7.447], [2.98, 6.863, 6.897], [10.061, 0.201, 6.732], [4.614, 7.8, 8.899], [2.526, 0.449, 0.563], [7.61, 5.995, 5.286], [5.729, 0.074, 4.324], [2.431, 4.28, 7.625], [2.953, 10.298, 6.009], [4.162, 5.462, 8.021], [4.297, 0.418, 0.932], [2.62, 9.289, 10.399], [9.537, 5.682, 7.511], [2.979, 6.101, 1.4], [1.884, 9.667, 3.796], [1.299, 10.331, 6.514], [4.541, 6.829, 0.112], [1.203, 0.18, 4.055], [9.315, 9.797, 5.031], [1.688, 5.197, 4.568], [2.435, 6.578, 3.818], [4.647, 10.649, 5.589], [10.732, 8.53, 4.375], [1.595, 7.683, 6.214], [9.5, 3.948, 4.981], [4.078, 5.79, 5.35], [4.17, 8.477, 4.262], [1.068, 7.502, 4.432], [0.038, 2.108, 3.009], [10.636, 9.092, 7.499], [5.01, 8.706, 7.429], [1.909, 8.287, 1.39], [2.424, 2.571, 4.0], [6.689, 0.632, 6.36], [8.016, 7.697, 5.081], [4.866, 9.545, 8.978], [7.754, 9.006, 6.639], [6.838, 9.672, 10.494], [5.127, 0.59, 8.176], [5.794, 8.615, 4.87], [7.305, 6.4, 9.794], [7.405, 4.9, 7.623], [2.046, 6.15, 10.002], [7.189, 7.874, 7.875], [9.725, 1.481, 4.703], [1.106, 4.106, 6.512], [7.653, 9.518, 8.323], [2.243, 1.492, 6.496], [0.177, 4.068, 4.948], [8.161, 1.387, 6.913], [3.358, 5.142, 10.408], [7.586, 9.666, 4.734], [9.163, 5.122, 9.585], [9.827, 6.809, 9.912], [4.511, 8.77, 1.505], [6.479, 0.651, 10.461]], "Si": [[5.699, 8.644, 2.41], [4.069, 1.634, 7.997], [9.087, 10.888, 10.926], [5.398, 5.241, 3.421], [3.555, 0.392, 3.446], [7.958, 4.941, 0.546], [8.355, 0.923, 4.516], [2.607, 8.977, 8.043], [0.136, 5.022, 10.892], [0.587, 8.112, 10.426], [6.438, 0.656, 1.797], [0.688, 10.404, 1.713], [8.714, 9.613, 2.547], [8.487, 8.014, 0.158], [2.12, 5.085, 2.076], [9.651, 8.126, 8.045], [9.225, 1.512, 1.742], [10.055, 6.332, 5.238], [4.342, 3.406, 5.003], [4.114, 2.663, 2.211], [5.783, 6.226, 0.653], [0.965, 11.029, 9.842], [10.218, 4.361, 2.683], [7.981, 6.534, 2.905], [8.868, 2.876, 9.775], [0.857, 6.132, 7.952], [2.92, 3.739, 10.574], [10.438, 0.759, 8.068], [0.667, 2.924, 8.664], [10.883, 7.33, 2.253], [6.455, 2.984, 6.182], [7.157, 3.416, 3.045], [4.843, 4.147, 8.126], [1.101, 2.387, 0.872], [5.897, 2.942, 10.471]]}}, "run_times": ["melt and quenches on learned NEPs in LAMMPS, and an anneal on PET-MAD-S 1.6, 6 runs (140 atoms): 6,398 to 6,621 s each on 4 vCPUs (AMD EPYC).", "r²SCAN+rVV10 relaxation in VASP, 5 runs (140 atoms): 347 to 791 s each on 16 vCPUs (AMD EPYC, Intel Xeon).", "r²SCAN response to a field in VASP, 4 runs (140 atoms): 634 to 2,585 s each on 16 vCPUs (AMD EPYC, Intel Xeon).", "r²SCAN+rVV10 force constants in VASP, 4 runs (140 atoms): 677 to 1,397 s each on 16 vCPUs (AMD EPYC, Intel Xeon).", "r²SCAN+rVV10 elastic constants in VASP, 5 runs (140 atoms): 937 to 1,508 s each on 16 vCPUs (AMD EPYC).", "HSE06 levels in VASP, 4 runs (140 atoms): 94 to 544 s each on 16 vCPUs (AMD EPYC).", "r²SCAN optical spectrum in VASP, 4 runs (140 atoms): 329 to 604 s each on 16 vCPUs (AMD EPYC, Intel Xeon)."]}